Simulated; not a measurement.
{"formula": "C10H6CaN4O4", "space_group": "I4_1/amd", "property": "electric field gradients and quadrupole couplings", "method": {"name": "r²SCAN+rVV10", "program": "dft", "known_error": "In our tests on 74 crystals, 83 quadrupole couplings of various elements lay typically 10% from the measured ones, and within 25% four times in five, though small ones can be far off."}, "notes": ["The gradients are for atoms at rest. Vzz is the tensor's principal value of largest size. A coupling is the size of eQVzz/h, for the isotope's tabulated quadrupole moment Q (Stone, IAEA, INDC(NDS)-0833, 2021). A site's number counts its element's sites in the structure's order.", "Our tests had no ²H, and no ¹⁴N in a molecule. Where water or a CH₃, NH₃ or NH₄ group turns, a measured coupling is an average, and can be far smaller.", "The remaining notes are on the crystal's structure and ground state.", "The gap in r²SCAN+rVV10 is typically 20 to 30% too narrow, by our tests."], "values": {"sites": {"Ca": {"Vzz_1e21_V_per_m2": 2.81, "asymmetry": 0.0, "isotope": "43Ca", "quadrupole_coupling_size_MHz": 2.77, "highest_NQR_line_MHz": 0.594}, "C1": {"Vzz_1e21_V_per_m2": 3.45, "asymmetry": 0.07}, "C2": {"Vzz_1e21_V_per_m2": 2.89, "asymmetry": 0.62}, "C3": {"Vzz_1e21_V_per_m2": 2.89, "asymmetry": 0.21}, "C4": {"Vzz_1e21_V_per_m2": 4.14, "asymmetry": 0.59}, "O": {"Vzz_1e21_V_per_m2": -13.3, "asymmetry": 0.41, "isotope": "17O", "quadrupole_coupling_size_MHz": 8.24, "highest_NQR_line_MHz": 2.4}, "N": {"Vzz_1e21_V_per_m2": -9.14, "asymmetry": 0.32, "Vzz_axis": "at 58° to its shortest bond (to C)", "isotope": "14N", "quadrupole_coupling_size_MHz": 4.52, "highest_NQR_line_MHz": 3.75}, "H1": {"Vzz_1e21_V_per_m2": 2.92, "asymmetry": 0.05, "isotope": "2H", "quadrupole_coupling_size_MHz": 0.202, "highest_NQR_line_MHz": 0.154}, "H2": {"Vzz_1e21_V_per_m2": 2.71, "asymmetry": 0.08, "isotope": "2H", "quadrupole_coupling_size_MHz": 0.187, "highest_NQR_line_MHz": 0.144}}}, "structure": {"origin_choice": 2, "cell": {"a": 6.495, "c": 25.402}, "sites": [["Ca", "4a", 0, 0.75, 0.125], ["C", "8e", 0, 0.25, 0.1081], ["C", "8e", 0, 0.25, 0.168], ["C", "8e", 0, 0.25, 0.2727], ["C", "16h", 0, 0.0676, 0.2444], ["O", "16h", 0, 0.0782, 0.0857], ["N", "16h", 0, 0.0668, 0.1917], ["H", "8e", 0, 0.25, 0.3153], ["H", "16h", 0, 0.0802, 0.7358]], "relaxed_in": "r²SCAN+rVV10", "starting_structure": "a measured one from the Crystallography Open Database"}, "ground_state": {"method": "r²SCAN+rVV10", "program": "dft", "energy_above_hull_meV_per_atom": 218, "magnetic_order": "none"}, "notes_on_the_results": {"notes": ["By Löwdin's projections, N's p orbital along the axis of Vzz holds 1.58 electrons, and the two across it 1.15 each on average. These counts move charge from anions to cations, so they compare only between sites with like neighbours, and to about 0.03 electron. In our tests such counts followed large changes of a gradient, but not always those of about 10%."]}, "run_times": {"this_property": ["r²SCAN+rVV10 single point with electric field gradients (50 atoms, 64 k-points): 12 s on 16 vCPUs (AMD EPYC).", "r²SCAN+rVV10 single point (50 atoms, 64 k-points): 17 s on 16 vCPUs (AMD EPYC).", "Together these used 7.7 vCPU-minutes."]}}